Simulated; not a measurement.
{"material": "amorphous SiO₂/largely crystalline HfO₂ with an oxide layer of 50% Mg and 50% Zr", "family": "dipole layers between amorphous silica and largely crystalline hafnia", "design": {"dopant": "Zr", "codopant": "Mg", "share": 50}, "added_cations_1e14_per_cm2": {"Mg": 3.63, "Zr": 3.63}, "method": "Learned potentials made this structure. NEP89 quenched the two films, and PET-MAD relaxed them, and then, with every mass set to 25 u, melted the middle of the stack at 5000 K, held it at 3200 K for 4.5 ps, cooled it to 1400 K in 9 ps and then to 100 K, and relaxed it. r²SCAN at 500 eV (PAW, Γ point, dipole correction) then relaxed it for up to 12 steps, towards 0.12 eV/Å. Atoms tagged 0 stayed where the potentials put them, and those tagged 2 moved as one body. The undoped stacks' and crystalline oxides' values were calculated beforehand in the DFT code, with the same PAW files. A threshold shift is the vacuum step of a blank, which is the same stack with a layer of HfO₂, less this stack's.", "check_against_measurements": "This method missed its check: for six elements, differences between mean shifts were 0.32 V off, where 0.25 was allowed and predicting no change gives 0.44. That supports a large change's direction, and not its size. The other quantities are unchecked. No measured shift was compared for Zr.", "limits": "There is no silicon channel, gate metal or fixed charge, and the layer was put at the interface by hand. The potentials have no explicit long-range electrostatics. PET-MAD's energies favour large dipoles more than r²SCAN's do, so it probably exaggerates differences between layers. The slab's free faces can set its gap. The melt's height is fixed by an assumed volume for each oxide, which the added thickness mostly repeats.", "note": "This is one small glass. Its step scatters from glass to glass by 0.6 to 1.2 V, depending on the layer, so only the mean of many is a prediction. A state's shares are as the DFT code divides it among the atoms, and another division would give other shares.", "zero_of_the_shifts": "The blank only adds HfO₂ to HfO₂, which should shift nothing, yet its vacuum step lies 0.26 ± 0.05 V from that of the stack with no layer, for an unknown cause. So the zero of these shifts is unsure by about that much, and those from the blank were mostly more negative than the measured ones. This layer's mean shift is negative from the blank and positive from the stack with no layer, so the calculation doesn't show which way it moves a threshold.", "threshold_shift_of_all_cells_V": {"mean": -0.186, "standard_error": 0.068, "cells": 127, "mean_from_the_stack_with_no_layer": 0.075}, "r2SCAN": {"vacuum_step_hafnia_less_silica_eV": -2.592, "slab_gap_eV": 3.284, "highest_filled_state_shares": {"O": 0.95, "Si": 0.03, "Hf": 0.0, "Zr": 0.0, "Mg": 0.01}, "lowest_empty_state_shares": {"O": 0.39, "Si": 0.0, "Hf": 0.61, "Zr": 0.0, "Mg": 0.0}, "threshold_shift_V": 0.948, "largest_force_left_eV_per_angstrom": 0.12, "dopants": {"Mg": {"effective_coordination_number": 4.0, "oxygen_bond_angstrom": 1.992, "share_of_its_oxygens_on_Si": 0.31, "share_of_its_oxygens_on_Hf": 0.69}, "Zr": {"effective_coordination_number": 5.32, "oxygen_bond_angstrom": 2.091, "share_of_its_oxygens_on_Si": 0.29, "share_of_its_oxygens_on_Hf": 0.67}}, "Si_O_Si_bridges": 41, "oxygens_on_one_Si": 14, "O_O_bonds": 0}, "structure_from_the_learned_potentials": {"cell_angstrom": [10.5, 10.5, 29.0], "elements": "O O O O O O Si Si Si O O O Si O Si Si Si Si O O O O O Si O O O Si O O Si O O O Si O O O Si O O Si O O O O O Si Si O Si O O O O O Si O O Si O Si O Si Si Si O O Si O O O O Hf Hf O Hf Hf O O Hf O O O Hf O O O O O O O Hf O Hf O O O O O Hf Hf O O O Hf Hf Hf O Hf O Hf O O O Hf O Hf O O O O O Hf O O O O O Hf O O Hf O Hf O O O Hf O O Hf Hf O O Zr O Mg Zr Mg O O Zr O O Mg O O Mg Zr O O O O", "tags": "11001100000011010001100001110101101101101100000100001011100001010101011112222112122221212122212121222122211211112112121221211112221211111111221211111111111111111111", "positions_angstrom": [[2.817, 4.576, 12.954], [3.406, 5.228, 10.588], [2.245, 6.961, 6.134], [9.739, 0.756, 5.347], [0.916, 1.158, 11.336], [6.765, 10.062, 10.527], [4.377, 3.445, 6.915], [8.325, 4.834, 6.696], [2.793, 5.748, 7.062], [3.972, 4.904, 6.283], [1.731, 2.239, 8.986], [9.006, 8.667, 5.675], [2.785, 4.447, 14.558], [7.545, 10.497, 13.156], [6.05, 4.673, 8.924], [6.427, 10.465, 12.077], [5.438, 9.182, 6.752], [8.047, 7.608, 6.472], [8.058, 1.578, 7.118], [3.271, 2.494, 10.977], [3.956, 7.794, 10.807], [2.16, 9.079, 7.885], [0.265, 2.458, 6.924], [9.608, 6.411, 8.707], [4.755, 3.789, 8.476], [6.947, 3.961, 10.011], [3.787, 3.332, 18.07], [0.956, 10.02, 11.466], [3.973, 8.956, 6.076], [5.171, 8.39, 17.525], [6.451, 1.424, 6.996], [7.062, 3.57, 14.801], [6.337, 6.846, 15.372], [10.213, 9.863, 7.554], [2.138, 5.001, 11.541], [1.118, 3.817, 11.044], [1.187, 9.284, 5.477], [5.609, 6.145, 9.516], [4.249, 1.423, 11.659], [9.506, 5.06, 7.808], [9.258, 6.298, 10.317], [2.28, 7.289, 14.573], [5.422, 9.258, 8.395], [1.712, 4.614, 7.534], [3.032, 2.526, 6.802], [6.487, 8.022, 6.345], [5.645, 2.652, 6.284], [4.058, 6.491, 9.828], [9.346, 2.083, 6.258], [3.34, 6.514, 8.375], [2.411, 8.58, 6.349], [6.914, 4.845, 7.542], [1.699, 8.233, 15.741], [8.411, 7.38, 8.081], [0.617, 9.459, 10.0], [10.39, 9.217, 12.416], [1.709, 2.377, 10.585], [0.404, 7.352, 8.478], [8.251, 6.157, 5.759], [1.647, 2.975, 7.556], [6.047, 0.08, 6.192], [3.746, 8.7, 12.148], [5.942, 1.275, 8.529], [5.852, 6.976, 16.904], [10.173, 9.781, 5.933], [5.61, 10.479, 9.443], [8.738, 3.546, 5.774], [4.314, 0.331, 10.388], [0.667, 8.96, 8.498], [2.479, 9.703, 11.935], [3.322, 7.835, 13.464], [5.106, 9.538, 12.516], [5.492, 4.032, 19.995], [2.114, 4.355, 22.12], [9.111, 4.349, 22.126], [0.362, 0.214, 21.829], [0.367, 6.938, 23.222], [8.964, 5.437, 17.984], [4.826, 5.778, 17.25], [7.365, 5.464, 21.842], [10.063, 6.935, 12.279], [7.365, 0.215, 21.836], [5.616, 5.795, 23.653], [0.346, 2.935, 21.638], [3.863, 1.686, 23.221], [0.156, 4.075, 17.778], [2.112, 0.546, 23.639], [4.022, 1.712, 13.234], [5.611, 2.983, 23.606], [2.744, 6.832, 19.064], [2.122, 8.238, 23.585], [3.881, 8.188, 21.633], [0.358, 1.687, 23.221], [9.426, 9.402, 15.737], [3.872, 6.941, 23.221], [0.052, 1.495, 18.32], [9.118, 8.236, 23.599], [10.401, 6.967, 17.672], [2.118, 5.799, 23.645], [2.106, 2.985, 23.588], [5.618, 9.6, 22.117], [0.552, 3.101, 19.56], [9.114, 0.54, 23.646], [3.867, 0.215, 21.827], [5.622, 8.237, 23.596], [7.243, 2.922, 19.472], [3.979, 8.361, 19.416], [5.617, 4.35, 22.129], [8.821, 7.541, 13.946], [5.938, 0.085, 18.081], [2.021, 1.582, 19.843], [3.931, 2.286, 19.701], [5.609, 0.54, 23.644], [7.753, 1.337, 18.261], [2.214, 4.192, 20.004], [7.361, 1.687, 23.228], [9.246, 1.643, 16.03], [9.113, 9.6, 22.119], [5.733, 1.489, 19.625], [9.12, 5.793, 23.65], [3.871, 2.936, 21.64], [8.971, 5.329, 12.757], [3.869, 5.462, 21.836], [0.177, 8.02, 19.453], [7.574, 9.348, 17.894], [9.046, 5.693, 15.913], [0.774, 6.835, 14.01], [9.105, 2.984, 23.604], [7.359, 2.933, 21.643], [2.116, 9.604, 22.113], [9.122, 3.873, 19.941], [0.364, 5.461, 21.836], [4.067, 5.323, 18.965], [0.332, 9.464, 17.987], [1.821, 0.254, 18.358], [7.55, 3.936, 17.789], [9.139, 9.241, 19.971], [5.341, 6.822, 19.73], [10.222, 7.548, 15.714], [9.016, 6.67, 19.695], [0.361, 8.186, 21.636], [7.37, 6.94, 23.228], [9.168, 0.034, 17.423], [7.371, 8.185, 21.638], [4.148, 3.649, 14.982], [7.314, 7.941, 19.495], [5.937, 1.612, 11.868], [7.793, 5.047, 11.232], [5.594, 3.255, 13.516], [8.955, 9.532, 13.822], [6.297, 4.952, 12.79], [1.298, 6.36, 11.565], [7.662, 5.678, 14.346], [2.085, 1.429, 16.673], [5.677, 1.345, 16.565], [7.376, 2.477, 16.388], [1.457, 3.666, 15.042], [2.03, 9.236, 19.915], [3.937, 2.255, 16.377], [0.456, 2.625, 16.382], [2.892, 5.924, 15.198], [3.847, 0.059, 18.495], [7.248, 6.7, 17.814], [5.777, 9.381, 19.986]]}, "structure_after_r2SCAN": {"cell_angstrom": [10.5, 10.5, 29.0], "elements": "O O O O O O Si Si Si O O O Si O Si Si Si Si O O O O O Si O O O Si O O Si O O O Si O O O Si O O Si O O O O O Si Si O Si O O O O O Si O O Si O Si O Si Si Si O O Si O O O O Hf Hf O Hf Hf O O Hf O O O Hf O O O O O O O Hf O Hf O O O O O Hf Hf O O O Hf Hf Hf O Hf O Hf O O O Hf O Hf O O O O O Hf O O O O O Hf O O Hf O Hf O O O Hf O O Hf Hf O O Zr O Mg Zr Mg O O Zr O O Mg O O Mg Zr O O O O", "tags": "11001100000011010001100001110101101101101100000100001011100001010101011112222112122221212122212121222122211211112112121221211112221211111111221211111111111111111111", "positions_angstrom": [[2.927, 4.578, 12.94], [3.508, 5.199, 10.574], [2.245, 6.961, 6.134], [9.739, 0.756, 5.347], [0.994, 1.123, 11.357], [6.831, 10.047, 10.486], [4.377, 3.445, 6.915], [8.325, 4.834, 6.696], [2.793, 5.748, 7.062], [3.972, 4.904, 6.283], [1.731, 2.239, 8.986], [9.006, 8.667, 5.675], [2.973, 4.395, 14.533], [7.632, 10.39, 13.118], [6.05, 4.673, 8.924], [6.507, 10.404, 12.046], [5.438, 9.182, 6.752], [8.047, 7.608, 6.472], [8.058, 1.578, 7.118], [3.334, 2.445, 10.986], [4.004, 7.799, 10.748], [2.16, 9.079, 7.885], [0.265, 2.458, 6.924], [9.608, 6.411, 8.707], [4.755, 3.789, 8.476], [6.93, 3.945, 10.016], [4.052, 3.104, 17.971], [1.032, 9.983, 11.47], [3.973, 8.956, 6.076], [5.394, 8.192, 17.453], [6.451, 1.424, 6.996], [7.256, 3.408, 14.734], [6.548, 6.744, 15.291], [10.213, 9.863, 7.554], [2.241, 4.972, 11.524], [1.207, 3.788, 11.071], [1.187, 9.284, 5.477], [5.646, 6.162, 9.477], [4.302, 1.368, 11.674], [9.506, 5.06, 7.808], [9.29, 6.286, 10.315], [2.426, 7.189, 14.512], [5.422, 9.258, 8.395], [1.712, 4.614, 7.534], [3.032, 2.526, 6.802], [6.487, 8.022, 6.345], [5.645, 2.652, 6.284], [4.098, 6.484, 9.797], [9.346, 2.083, 6.258], [3.34, 6.514, 8.375], [2.411, 8.58, 6.349], [6.914, 4.845, 7.542], [1.834, 8.168, 15.644], [8.411, 7.38, 8.081], [0.657, 9.452, 10.006], [10.486, 9.144, 12.417], [1.769, 2.346, 10.586], [0.404, 7.352, 8.478], [8.251, 6.157, 5.759], [1.647, 2.975, 7.556], [6.047, 0.08, 6.192], [3.824, 8.658, 12.111], [5.942, 1.275, 8.529], [6.089, 6.795, 16.826], [10.173, 9.781, 5.933], [5.648, 10.468, 9.43], [8.738, 3.546, 5.774], [4.372, 0.29, 10.406], [0.667, 8.96, 8.498], [2.55, 9.663, 11.952], [3.453, 7.728, 13.395], [5.196, 9.474, 12.492], [5.736, 3.806, 19.914], [2.372, 4.093, 22.04], [9.369, 4.087, 22.046], [0.62, -0.048, 21.748], [0.625, 6.676, 23.141], [9.213, 5.244, 17.873], [5.099, 5.562, 17.154], [7.623, 5.202, 21.761], [10.176, 6.877, 12.228], [7.623, -0.047, 21.755], [5.874, 5.533, 23.572], [0.604, 2.673, 21.557], [4.121, 1.424, 23.141], [0.394, 3.872, 17.712], [2.37, 0.284, 23.558], [4.093, 1.62, 13.254], [5.869, 2.721, 23.525], [3.012, 6.604, 18.954], [2.38, 7.976, 23.504], [4.139, 7.926, 21.552], [0.616, 1.425, 23.14], [9.591, 9.266, 15.686], [4.13, 6.679, 23.14], [0.298, 1.299, 18.229], [9.376, 7.974, 23.518], [10.638, 6.784, 17.574], [2.376, 5.537, 23.564], [2.364, 2.723, 23.507], [5.876, 9.338, 22.036], [0.8, 2.879, 19.476], [9.372, 0.278, 23.566], [4.125, -0.047, 21.746], [5.88, 7.975, 23.516], [7.488, 2.719, 19.39], [4.225, 8.133, 19.334], [5.875, 4.088, 22.048], [8.972, 7.427, 13.92], [6.167, -0.11, 17.992], [2.264, 1.357, 19.744], [4.17, 2.055, 19.602], [5.867, 0.278, 23.564], [7.985, 1.159, 18.169], [2.484, 3.945, 19.922], [7.619, 1.425, 23.148], [9.47, 1.481, 15.95], [9.371, 9.338, 22.039], [5.982, 1.272, 19.544], [9.378, 5.531, 23.57], [4.129, 2.674, 21.559], [9.111, 5.236, 12.695], [4.127, 5.2, 21.756], [0.42, 7.809, 19.36], [7.814, 9.163, 17.846], [9.261, 5.517, 15.829], [0.93, 6.69, 13.952], [9.363, 2.722, 23.524], [7.617, 2.671, 21.563], [2.374, 9.342, 22.032], [9.371, 3.617, 19.882], [0.622, 5.199, 21.755], [4.331, 5.096, 18.861], [0.551, 9.273, 17.924], [2.064, 0.04, 18.253], [7.786, 3.752, 17.724], [9.389, 9.018, 19.909], [5.592, 6.595, 19.635], [10.392, 7.415, 15.638], [9.265, 6.448, 19.6], [0.619, 7.924, 21.555], [7.628, 6.678, 23.147], [9.399, -0.135, 17.362], [7.629, 7.923, 21.558], [4.342, 3.588, 14.926], [7.562, 7.731, 19.409], [6.012, 1.554, 11.878], [7.888, 4.991, 11.184], [5.765, 3.157, 13.469], [9.048, 9.424, 13.795], [6.438, 4.865, 12.788], [1.397, 6.335, 11.489], [7.848, 5.527, 14.29], [2.315, 1.233, 16.585], [5.898, 1.148, 16.476], [7.597, 2.3, 16.304], [1.676, 3.572, 15.032], [2.277, 9.009, 19.831], [4.155, 2.075, 16.233], [0.693, 2.432, 16.288], [3.061, 5.863, 15.204], [4.089, -0.141, 18.424], [7.492, 6.525, 17.716], [6.02, 9.153, 19.91]]}, "run_times": ["melt and quench of 2 cells with the learned potential PET-MAD, 64 runs (164 atoms): 2,145 to 4,724 s each on 4 vCPUs (AMD EPYC, Intel Xeon).", "r²SCAN relaxation, 127 runs (164 atoms): 98 to 1,416 s each on 16 vCPUs (AMD EPYC, Intel Xeon).", "HSE06 single point, 4 runs (164 atoms): 370 to 740 s each on 16 vCPUs (AMD EPYC, Intel Xeon)."]}